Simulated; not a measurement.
{"formula": "Co4AmO8", "space_group": "C2/m", "property": "relaxed structure and formation energy", "method": {"name": "r²SCAN+U (U = 2.3 eV on Co)", "program": "dft", "known_error": "On oxides and halides with a U in our tests, it missed measured formation enthalpies by 0.03 eV per atom and volumes by 1% on average."}, "notes": ["DFT took every step of the relaxation. No distortion of lower symmetry was looked for, except any that an order of spins or orbitals brings, so the crystal may be unstable against one.", "The values with spin–orbit coupling rest on a further run, with no atom moved and the spins started along c. All the others leave it out. With Pa to Cm we haven't tested the coupling's effect on the formation energy against measurement, and it can differ much between functionals and between programs.", "The hull is built from a list of measured and predicted phases of these elements, in the same method. Most of those were relaxed by a learned potential and then loosely by DFT, which in a few left the potential's cell as it was.", "The energies of the metals with a U, and of O₂, F₂ and Cl₂, each have a shift that is fitted to measured formation enthalpies.", "The density takes Am's mass number as 243.", "The states at the Fermi level are averaged over about 0.1 eV.", "A label such as Co1 counts that element's sites, in the structure's order.", "The formation energy is relative to Co's fitted energy, distorted double hcp Am (antiferromagnetic in r²SCAN, unlike the real metal) and O₂'s fitted energy.", "Nearly all the compounds of Am from which the hull is built are copies of like elements' compounds, so a missing competing phase is likelier than usual.", "A partly filled 5f shell has several states in r²SCAN, and a calculation can end in one that is up to 0.1 eV per atom above the lowest, with another gap and another ranking of the magnetic orders. In our tests against measurement, r²SCAN bound trivalent americium too weakly, by about 0.8 eV for each Am atom, and tetravalent by 0.4. So it can make americium divalent where it really isn't.", "The moments on americium are the spins alone, without the orbital moment. In trivalent americium, the usual kind, the orbital moment cancels the spin, so americium may really have no moment.", "Americium has no stable isotope, so this crystal is radioactive.", "r²SCAN puts the filled 5f levels of americium too high and the empty ones too low, which can close a gap, and then makes its magnetic order unreliable.", "r²SCAN+U can choose the wrong magnetic order, or give one to a crystal that really has none."], "caution": "Some of these results are doubtful; see the notes after them.", "values": {"formation_energy_eV_per_atom": -1.526, "energy_above_hull_meV_per_atom": 150, "band_gap_eV": 0.0, "states_at_fermi_level_per_eV_per_atom": 0.33, "unenhanced_sommerfeld_coefficient_mJ_per_K2_per_mol_of_atoms": 0.79, "density_g_per_cm3": 6.98, "volume_Å3_per_atom": 11.1, "magnetic_order": "ferromagnetic", "kind_of_order_is_decided_in_this_method": true, "net_moment_μB_per_formula_unit": 5.0, "formation_energy_with_spin_orbit_eV_per_atom": -1.55, "band_gap_with_spin_orbit_eV": 0.0, "states_at_fermi_level_with_spin_orbit_per_eV_per_atom": 0.26, "dimensions_of_bonding": 3, "is_polar": false, "nearest_neighbours_Å": {"Co–O": 1.89, "Am–O": 2.26}, "neighbours": {"Co1 and Co3": "6 O at 1.89 to 1.91 Å [CoO₆ octahedron, angles 84 to 96°]", "Co2": "6 O (2 at 1.92 and 4 at 1.93 Å) [CoO₆ octahedron, angles 85 to 95°]", "Am": "6 O (4 at 2.26 and 2 at 2.34 Å)", "O1": "3 Co at 1.89 Å", "O2 and O3": "3 Co at 1.90 to 1.93 Å and 1 Am at 2.26 to 2.34 Å"}, "shortest_distances_of_other_pairs_Å": {"Co–Co": 2.81, "Co–Am": 3.06}, "lowest_mixture_of_other_formulas": [{"formula": "Co3O4", "space_group": "Fd-3m", "share_of_atoms": 0.718, "formation_energy_eV_per_atom": -1.309, "structure_is_from": "the Materials Project"}, {"formula": "AmO2", "space_group": "Fm-3m", "share_of_atoms": 0.231, "formation_energy_eV_per_atom": -3.191}, {"formula": "O2", "share_of_atoms": 0.051}], "energy_above_that_mixture_meV_per_atom": 150}, "structure": {"cell": {"a": 9.733, "b": 5.626, "c": 6.119, "beta": 120.51}, "sites": [["Co", "2a", 0, 0, 0], ["Co", "2b", 0, 0.5, 0], ["Co", "4e", 0.25, 0.25, 0], ["Am", "2c", 0, 0, 0.5], ["O", "4i", 0.2253, 0, 0.1839], ["O", "4i", 0.2711, 0, 0.8082], ["O", "8j", 0.0233, 0.2459, 0.8085]], "relaxed_in": "r²SCAN+U (U = 2.3 eV on Co)", "before_relaxation": {"source": "a guess, made by putting other elements into another crystal's structure, with its cell estimated from like compounds, by learned potentials and a fit to DFT's volumes", "space_group": "R-3m", "cell": {"a": 5.539, "c": 16.337}, "sites": [["Co", "3a", 0, 0, 0], ["Co", "9e", 0.5, 0, 0], ["Am", "3b", 0, 0, 0.5], ["O", "6c", 0, 0, 0.2777], ["O", "18h", 0.1665, 0.8335, 0.6067]]}}, "notes_on_the_results": {"notes": ["The crystal's relaxation began in space group R-3m with 13 atoms in the primitive cell, and didn't keep that symmetry.", "Through their 6 O, Co1 and Co3 each share edges with 6 Co and 2 Am. Through its 6 O, Co2 shares edges with 6 Co, and corners with 6 Am. Through its 6 O, Am shares edges with 6 Co, and corners with 6 Co.", "No other structure of this formula was found to lie lower.", "Occupations of the d shells' natural orbitals, out of 1 for each spin, with U = 2.3 eV on Co: Co2, majority 1.00, 0.99 × 2, 0.34, 0.31 and minority 1.00 × 3, 0.30, 0.29; Co1, majority 0.99 × 2, 0.98, 0.37, 0.33 and minority 0.98 × 2, 0.94, 0.38, 0.34; Co3, majority 0.99 × 2, 0.98, 0.37, 0.33 and minority 0.99, 0.98, 0.96, 0.38, 0.34.", "With spin–orbit coupling any gap is at most 0.01 eV.", "The crystal comes out as a metal with its U, which suits insulators: a U favours moments, and an order of charges or orbitals that would open a gap can be missed."]}, "run_times": {"relaxation_and_ground_state": ["r²SCAN+U single point, 9 runs (13 atoms, spin-polarised): from 64 s (4×4×4 k-mesh) to 4.0 min (60 k-points) on 4 vCPUs (Intel Xeon), summing to 15 min.", "r²SCAN+U single point, 32 runs (spin-polarised, light settings): from 19 s (13 atoms, 192 k-points) to 11 min (26 atoms, 100 k-points) on 16 vCPUs, summing to 56 min.", "r²SCAN+U search for the lowest filling of the orbitals, 2 runs (13 atoms, spin-polarised, light settings): 3.4 min (25 k-points) and 24 min (16 k-points) on 4 vCPUs (Intel Xeon).", "r²SCAN+U relaxation, 12 runs (spin-polarised): from 2.9 min (13 atoms, 288 k-points, 4 steps) to 60 min (26 atoms, 144 k-points, 14 steps) on 16 vCPUs (Intel Xeon), summing to 3.7 h.", "r²SCAN+U relaxation, with its SCF unconverged (13 atoms, 288 k-points, spin-polarised): 2.8 min on 16 vCPUs (Intel Xeon).", "r²SCAN+U single point with band energies, 2 runs (13 atoms, 600 k-points, spin-polarised): 2.4 min (bands at 434 k-points) and 2.5 min (bands at 90 k-points) on 16 vCPUs (Intel Xeon).", "r²SCAN+U single point with density of states (13 atoms, 5×5×5 k-mesh, 10×10×10 k-mesh for the density of states, spin-polarised): 1.8 min on 16 vCPUs (Intel Xeon).", "r²SCAN+U+SOC single point with density of states (13 atoms, 5×5×5 k-mesh, 10×10×10 k-mesh for the density of states): 7.1 min on 16 vCPUs (Intel Xeon).", "r²SCAN+U+SOC single point with band energies (13 atoms, 5×5×5 k-mesh, bands at 18 k-points): 3.1 min on 16 vCPUs (Intel Xeon).", "Together these used 82 vCPU-hours."]}}